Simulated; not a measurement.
{"formula": "Y5Te5S2", "space_group": "C2/m", "property": "optical response and colour of a metal", "method": {"name": "r²SCAN+rVV10", "program": "dft", "known_error": "In our tests on 21 metals, its reflectance near 633 nm missed the measured one by 4 percentage points in the median, but by 19 to 28 in copper, TiN and AuAl₂, and in an earlier test by 38 in VN."}, "notes": ["The spectrum is that of independent particles, without local fields or spin–orbit coupling. The free electrons' damping isn't calculated, but taken as 0.1 eV. The transitions between bands are smeared by 0.1 eV, and their lifetimes, which would smooth peaks and dips, are left out.", "A reflectance is a flat surface's at normal incidence, and the colour is that of its mirror reflection in daylight. They and ε are means over polarisations. The film is free-standing and has that mean ε, and the sunlight is AM1.5G. The sphere is far smaller than the wavelength, and a value for a range is a mean over photon energy.", "The lowest plasmon is taken as the first energy at which ε₁ rises through zero with an ε₂ under 2, or under 5 if that zero is sharp. The strongest peak of energy loss can lie far higher. Over 8 eV ε₁ often grazes zero, so the plasmon can be many eV wide, and another zero could have counted. Its energy hasn't been tested against measurement."], "structure": {"cell": {"a": 13.942, "b": 4.163, "c": 12.41, "beta": 105.97}, "sites": [["Y", "2a", 0, 0, 0], ["Y", "4i", 0.1058, 0, 0.3999], ["Y", "4i", 0.3245, 0, 0.198], ["Te", "2d", 0, 0.5, 0.5], ["Te", "4i", 0.249, 0, 0.6445], ["Te", "4i", 0.3356, 0, 0.9456], ["S", "4i", 0.0393, 0, 0.7936]], "relaxed_in": "r²SCAN+rVV10", "starting_structure": "a calculated one from the Alexandria database"}, "values": {"unscreened_plasma_energy_of_free_electrons_eV": 1.87, "least_unscreened_plasma_energy_over_polarisations_eV": 1.04, "polarisation_of_plasmon_and_onset": "in the direction in which the crystal conducts best", "lowest_plasmon_eV": 16.29, "interband_onset_eV": null, "reflectance_percent": {"450 nm": 33, "550 nm": 27, "633 nm": 24, "650 nm": 24}, "permittivity_at_633_nm": {"ε1": 8.4, "ε2": 1.4}, "interband_ε2": {"0.5 eV": 5.7, "0.75 eV": 4.1, "1 eV": 4.3, "1.25 eV": 3.3, "1.5 eV": 1.7, "2 eV": 1.3, "3 eV": 6.5, "5 eV": 9.7}, "colour_CIELAB": {"L*": 59, "a*": -1, "b*": -9, "C*": 9}, "sunlight_absorbed_by_an_opaque_piece_percent": 73, "daylight_through_a_10_nm_film_percent": 70, "width_of_hyperbolic_range_eV": 0.2, "absorption_of_a_small_sphere_in_water_um2_per_um3": {"400 to 700 nm": 3.6, "700 to 1350 nm": 4.2}, "mean_interband_ε2_from_800_to_2500_nm": 3.7}, "ground_state": {"method": "r²SCAN+rVV10", "program": "dft", "energy_above_hull_meV_per_atom": 49, "magnetic_order": "none"}, "notes_on_the_results": {"notes": ["The free electrons' plasma energy is 1.87 eV (2.6 along b, 1.6 at 12° from a and 1.0 at 28° from c). The plasmon is given for light polarised in the direction in which the crystal conducts best. That polarisation's ε₁ first rises through zero at 0.81 eV, but with an ε₂ of 2.7 that is too damped to count as a plasmon. With such a loss a zero counts only if its width is under a fifth of its energy, and this one's width is 0.19 eV, which depends on the assumed damping. The lowest zero that is sharp, or has little loss, is the plasmon at 16.29 eV.", "Up to 8 eV, the mean ε₂ of the transitions between bands has a local peak of 12 at 4.2 eV. For light polarised in the direction in which the crystal conducts best, the ε₂ of the transitions between bands is already over 1 at 0.3 eV, the lowest energy that is looked at, so no onset is given. A clear window, in which it stays under 1 just above the plasmon, is looked for only where the plasmon lies under 5 eV.", "At 633 nm, depending on the polarisation, the reflectance runs from 22 to 26%, a contrast of 4 points.", "Between 0.5 and 5 eV, a small sphere of it in water absorbs with its most prominent peak at 0.71 eV, where its cross-section for each volume is 11 μm² per μm³ and ε is −3.4 + 3.2i for the polarisation that absorbs most. By 5 eV that cross-section has risen further, to 43. The sphere's plasmon needs ε₁ near −3.5 and a small ε₂.", "From 0.51 eV to 0.71 eV the crystal is hyperbolic: ε₁ is negative for one polarisation and positive for another, and in both larger in size than ε₂. The loss matters least at 0.64 eV, where ε is −6.7 + 3.9i along b and 9.8 + 6.0i nearly perpendicular to the bc plane. Its lower end is set by the positive ε₁, and just beyond it ε is 5.9 + 6.1i at 30° from a. Its upper end is set by the negative ε₁, and just beyond it ε is −3.0 + 3.1i along b."]}, "run_times": {"this_property": ["r²SCAN+rVV10 single point with independent-particle optics (12 atoms, 192 k-points, 96-point k-mesh for the optics, 194 bands, k·p interpolation between the k-points): 56 s on 16 vCPUs (AMD EPYC)."]}}